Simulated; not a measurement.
{"formula": "NaP", "space_group": "P2_12_12_1", "property": "point defect", "of": {"defect": "C on P's site", "site": ["P", "4a", 0.1121, 0.5566, 0.5338]}, "method": {"name": "HSE06 supercell at one k-point, with the atoms held where r²SCAN left them after a search in PBEsol, and corrected for its size", "program": "VASP 6.6.1, with our DFT code for the band gap and the permittivities, and pydefect 0.10.1 for the correction"}, "notes": ["Only the nearest neighbours are listed, so longer bonds may be left out.", "The remaining notes are on the crystal's structure and ground state.", "The gap in r²SCAN is typically 20 to 30% too narrow, by our tests."], "caution": "Some of these results are doubtful; see the notes after them.", "values": {"host_band_gap_eV": 1.55, "stable_charges": [1, 0, -1], "transition_levels": [{"charges": "+1/0", "above_valence_band_eV": 0.47, "below_conduction_band_eV": 1.08}, {"charges": "0/-1", "above_valence_band_eV": 0.89, "below_conduction_band_eV": 0.66}]}, "structure": {"cell": {"a": 5.605, "b": 6.02, "c": 10.084}, "sites": [["Na", "4a", 0.1149, 0.1125, 0.4185], ["Na", "4a", 0.1557, 0.3349, 0.7843], ["P", "4a", 0.1121, 0.5566, 0.5338], ["P", "4a", 0.1543, 0.1798, 0.1166]], "relaxed_in": "r²SCAN", "starting_structure": "a measured one from the Crystallography Open Database"}, "ground_state": {"method": "r²SCAN", "program": "our DFT code", "energy_above_hull_meV_per_atom": 0, "magnetic_order": "none"}, "notes_on_the_results": {"notes": ["Charges from +3 to −1 were calculated, in a supercell of 64 atoms whose images lie 11.7 Å apart. There, at one mean-value k-point, away from Γ, VASP relaxed 16 defect structures with PBEsol, and then, with r²SCAN, the best at each charge that the defect held. A relaxation stops, often at its first step in the second functional, once it is predicted to gain under 4 meV more in the first or 8 meV in the second, and that gain is counted. One that runs out of steps may have up to 50 meV left. The size correction (after Kumagai and Oba) uses a static permittivity of 10.4 to 14.3 by axis. Of two sites it is on the one that is lowest at a charge of −1, by 0.25 eV in PBEsol. Its other charges were started only there, and on another site its levels may differ.", "VASP then ran HSE06 on five of the defect's structures and on the perfect cell, with the atoms held. Those are the states that were stable in r²SCAN or might become so, and the hybrid hasn't tested any other charge. The valence-band top is the perfect cell's highest level, moved by r²SCAN's step from its k-point to the true top, and the gap of 1.6 eV is HSE06's by our DFT code.", "As the Fermi level rises through the gap, the defect's charge goes from +1 to 0, then −1. (+1/0) lies 0.47 eV above the valence-band top and 1.08 eV below the conduction-band bottom. (0/−1) lies 0.89 eV above the valence-band top and 0.66 eV below the conduction-band bottom.", "Counting from the valence-band top, the study from r²SCAN's energies, in the same gap, has (+1/0) at 0.45 eV; (0/−1) at 0.90 eV.", "At a charge of −1, it has 2 P at 1.82 to 1.85 Å, where P had 2 P at 2.22 to 2.25 Å. At a charge of 0, with one unpaired electron and 69% of the atoms' spin on one C and one P, it has 2 P at 1.77 to 1.83 Å, where P had 2 P at 2.22 to 2.25 Å, and lies 0.3 Å off the site. At a charge of +1, it has 2 P at 1.71 to 1.78 Å, where P had 2 P at 2.22 to 2.25 Å, and lies 0.5 Å off the site.", "Another form of this crystal is 4 meV per atom lower, so this one may be unstable to a distortion that this supercell can't hold."], "on_the_method": {"known_error": "Only two deep acceptors' levels were checked, which were 0.06 and 0.13 eV deeper than measured."}}, "run_times": {"this_property": ["Our DFT code, r²SCAN single point (16 atoms, 36 k-points): 12 s on 4 vCPUs (AMD EPYC).", "Our DFT code, HSE06 single point (16 atoms, 75 k-points): 2.2 min on 16 vCPUs (AMD EPYC).", "Our DFT code, r²SCAN single point with band energies (16 atoms, 75 k-points, bands at 4 k-points): 16 s on 4 vCPUs (AMD EPYC).", "Our DFT code, r²SCAN DFPT Γ-point phonons, permittivity and Born charges with their ground state (16 atoms, 64 k-points, further k-points of its own for the field's response): 80 s on 16 vCPUs (AMD EPYC).", "pydefect, finite-size charge corrections, 33 runs: 2 to 4 s each on 4 vCPUs (AMD EPYC), summing to 1.8 min.", "Its runs, timed or not, include those on the perfect crystal, and the semilocal search for the defect's structures."]}}